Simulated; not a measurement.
{"formula": "K2Ca6Si4O15", "space_group": "P2/c", "property": "orbital make-up of the electronic states", "method": {"name": "r²SCAN, with Löwdin's projections of the states", "program": "our DFT code", "known_error": "In our tests on 61 crystals, our DFT code and VASP agreed within 0.05 eV on a centre and 1 point on a share nine times in ten, but another choice of orbitals often changes a share by 10 to 60% of itself, and typically moves a centre by 0.1 eV, or by 0.3 for an early metal's d and 0.7 for a metal's p."}, "notes": ["Our DFT code projects the states on free atoms' orbitals, made orthogonal by Löwdin's method, and our own script averages over energy, so counts and shares are approximate.", "A shell's centre is the mean energy of the middle 80% of its filled states, over all its element's atoms, and its marks are the means around their 10% and 90% points. Its count includes its share of the bonds, so a formally empty shell has one too.", "What a shell has below the lowest energy that is counted, as in the 2s bands of N, O and F, is left out, so its count can be short.", "Energies are from the valence-band top, and states are counted down to −12 eV, or −17 for K 3p. A shell may have gaps between its marks, so its centre is a mean and needn't be a level. Weight in a distant band can pull a mark far out, and the centre too.", "The shares of the highest filled and the lowest empty state are means over any states that are degenerate with them. Those within 0.3 eV can differ, since a flatter band nearby can outweigh that state.", "The empty d shell of Ca is projected on for the shares, and not for the counts.", "The d shell of Ca is wide enough to take in part of the neighbours' states, so its weight in the filled states can be too high.", "The remaining notes are on the crystal's structure and ground state.", "The gap in r²SCAN is typically 20 to 30% too narrow, by our tests."], "caution": "Some of these results are doubtful; see the notes after them.", "values": {"filled_shells": {"K 3p": {"electrons_per_atom": 6.0, "centre_eV": -11.48, "lower_mark_eV": -11.6, "upper_mark_eV": -11.4}, "Si 3p": {"electrons_per_atom": 0.9, "centre_eV": -3.4, "lower_mark_eV": -5.2, "upper_mark_eV": -1.8}, "O 2p": {"electrons_per_atom": 5.3, "centre_eV": -1.88, "lower_mark_eV": -4.3, "upper_mark_eV": -0.3}}, "shares_within_0.3_eV_of_the_valence_band_top_percent": {"O 2p": 95, "Ca 3d": 3, "the rest": 2}, "shares_within_0.3_eV_of_the_conduction_band_bottom_percent": {"Ca 3d": 8, "O 2p": 3, "Si 3p": 1, "the rest": 88}, "shares_of_the_highest_filled_state_percent": {"O 2p": 97, "Ca 3d": 1, "the rest": 2}, "shares_of_the_lowest_empty_state_percent": {"Ca 3d": 6, "O 2p": 1, "Si 3p": 1, "the rest": 93}}, "structure": {"cell": {"a": 7.381, "b": 5.544, "c": 17.156, "beta": 90.33}, "sites": [["K", "4g", 0.0265, 0.2474, 0.417], ["Ca", "2e", 0, 0.7034, 0.25], ["Ca", "2f", 0.5, 0.6505, 0.25], ["Ca", "4g", 0.2455, 0.261, 0.5909], ["Ca", "4g", 0.4898, 0.2342, 0.4194], ["Si", "4g", 0.2241, 0.2114, 0.2369], ["Si", "4g", 0.2673, 0.2492, 0.9341], ["O", "2e", 0, 0.2574, 0.25], ["O", "4g", 0.0726, 0.252, 0.8876], ["O", "4g", 0.2464, 0.072, 0.7156], ["O", "4g", 0.2751, 0.0256, 0.9979], ["O", "4g", 0.2732, 0.3903, 0.1646], ["O", "4g", 0.2935, 0.4937, 0.9867], ["O", "4g", 0.3224, 0.3141, 0.3129], ["O", "4g", 0.4473, 0.2075, 0.8806]], "relaxed_in": "r²SCAN", "starting_structure": "a calculated one from the Open Quantum Materials Database"}, "ground_state": {"method": "r²SCAN", "program": "our DFT code", "energy_above_hull_meV_per_atom": 0, "magnetic_order": "none"}, "notes_on_the_results": {"notes": ["The highest energy at which K 3p holds most of the states is −11.35 eV, and the next band begins 3.70 eV above that.", "The rest of the states lies in shells that aren't named, such as most elements' outer s, or in no orbital, as between the atoms. At the conduction-band bottom it is so large that the named shells are a poor description. Most metals' empty p shells aren't projected on, so their neighbours' counts and shares take in part of that weight."]}, "run_times": {"this_property": ["Our DFT code, r²SCAN single point with density of states, 2 runs (54 atoms, 60 k-points, 320-point k-mesh for the density of states): 3.5 to 3.7 min each on 16 vCPUs (AMD EPYC).", "Of these, the runs added for the analysis of the shells (methods run: r²SCAN) used 59 vCPU-minutes.", "Of these, the runs added for the analysis of the band edges (methods run: r²SCAN) used 57 vCPU-minutes.", "A calculation may also rest on runs that weren't added for it."]}}